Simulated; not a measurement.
{"property": "XPS core-level shifts at a defect", "host": "Hf₀.₅Zr₀.₅O₂ in hafnia's polar orthorhombic form, with Hf and Zr in alternate (001) planes", "formula": "HfZrO4", "space_group": "Pc", "defect": "Mg on a site of Hf", "symbol": "Mg_Hf(-2)", "charge": -2, "series": ["Core-level shifts of the host's atoms around a guest on a site of Hf in Hf₀.₅Zr₀.₅O₂ in hafnia's polar orthorhombic form, with Hf and Zr in alternate (001) planes"], "method": "Every value is calculated by DFT, and not measured, in the plane-wave PAW program VASP 6.6.1. The cell has 144 sites, on a lattice from r²SCAN in our DFT code, with one mean-value k-point, a cutoff of 410 eV and the PAW files Hf_sv_GW, Mg_GW, O and Zr_sv. The start is the lowest state of this charge in an earlier search of many sites, shapes and spins, in r²SCAN and HSE06. Its relaxation is in the meta-GGA r²SCAN, as a closed shell. That state's bonds, charges and core levels are used to choose at most three atoms, within 5.5 Å of the defect. On that structure, r²SCAN, the screened hybrid HSE06 and the GGA PBEsol give each one's binding energy as the difference of two total energies (ΔSCF), without and with a whole core hole. Its electron leaves the cell, the valence electrons relax, and the atoms and the other core electrons are held. The hole has no spin, and there is no spin–orbit coupling. Such an energy holds a constant of the PAW file, so only its shift is given, from a reference in the same supercell. Our own code aligns each cell with the perfect one by its far atoms' core levels, and takes out the potential of a charged defect's images, as Kumagai and Oba's point charges (Phys. Rev. B 89, 195205) in the crystal's calculated static permittivity. Bader charges are from critic2, with the smooth valence density summed in the whole density's basins, so they can differ from all-electron ones. The warm-ups start from neutral atoms' density, which in a charged cell draws a harmless warning from VASP's mixer (BRMIX).", "definitions": "A positive shift is to a higher binding energy. It's that between two peaks of one sample, with one Fermi level, in the limit of few defects. A defect that moves the Fermi level also moves all the peaks together, which isn't counted. A charged defect's own potential is counted, with no screening by free carriers or by a nearby defect of the other sign. The initial-state part is from the Kohn–Sham core level in the ground state, and the screening part is the rest, which is negative where the electrons screen the hole better than at the reference. The final state is the one that an SCF with a closed shell reached, and there are no satellites, widths or intensities. Few atoms lie beside a dilute defect, so a shift doesn't show that its peak could be seen. A small v is a vacancy.", "lab_check": "This method missed its lab check, whose mark was a mean miss of 25%. On 36 shifts of a host's atom with one or two known bonds changed, r²SCAN's mean miss was 0.63 eV, or 56% of the measured shifts' mean size (59% in HSE06 and 52% in PBEsol). Of the 34 that were measured at 0.3 eV or more, it gave 33 the right sign and 1 almost no shift, but it gave the smaller shift of Si–H in silicon the wrong sign. All are lines of O, C, Si, Ge or As, so no metal's line was checked, and none was measured at a lone defect in a bulk crystal. They are of the same bond at a surface, at an interface or in a film, where its strain, screening and charge differ. Our shift was too large in 13 of the 14 where our defect was charged (mostly O–H), and too small in 15 of the 22 where it was neutral. On 6 shifts between two forms of a guest, mostly in heavily doped or implanted samples, r²SCAN's mean miss was 2.55 eV (89%), with every sign right. Most of that miss is from two shifts in SiO₂ between forms of opposite charge, which it made about 2.5 times too large.", "known_error": "In our tests in r²SCAN, a cell about twice as large moved 35 shifts at 16 charged defects by a mean 0.02 eV (1.5% of their mean size) and at most 0.08, and 12 shifts at 6 neutral ones by a mean 0.04 eV (6%) and at most 0.15, at a deep defect in silicon. A cutoff of 600 eV with harder PAW files for the light elements moved 20 shifts by a mean 0.01 eV (0.7%). Like atoms' core levels in the perfect cells differ by up to 0.04 eV, and mostly by under 0.01, so a shift of under 0.1 eV means little. Searching 61 defects again, with three times the random moves, found a lower state at 7 of their 183 stable charges (4%).", "notes": ["Mg's own line isn't given, as this defect is the reference for Mg's other forms in this crystal.", "In our tests on a few gas molecules, this PAW file for Hf, with its frozen core, made Hf 4f shifts from the HfO₂ molecule's line about 0.3 eV (19%) larger than all-electron ΔSCF's in PySCF."], "lines": [{"line": "O 1s", "atom": "O7", "which": "the O whose bonds the defect changes most, or one of several such, which is on or near a site of its own, 2.3 Å from the nearest part of the defect", "neighbours_in_r²SCAN": "2 Zr at 2.07 to 2.21 Å, 1 Hf at 2.15 Å and 1 Mg at 2.29 Å", "Bader_charge_in_r²SCAN_e": -1.37, "against": "the line of O on the same kind of site in the perfect crystal", "shift_eV": {"r²SCAN": -0.77, "HSE06": -0.82, "PBEsol": -0.76}, "shift_from_the_mean_line_of_all_its_sites_eV": {"r²SCAN": -0.55, "HSE06": -0.57, "PBEsol": -0.53}, "agreement_between_methods": "The three methods agree on the sign. They span 0.06 eV, or 8% of their mean size.", "parts_in_r²SCAN_eV": {"initial_state": -0.78, "screening": 0.01}, "alignment_and_images_included_in_r²SCAN_eV": -0.37, "reference_sites_in_r²SCAN": [{"share": 0.25, "neighbours": "2 Hf at 2.12 to 2.24 Å and 2 Zr at 2.15 to 2.26 Å", "Bader_charge_e": -1.34, "shift_from_the_mean_eV": 0.21}, {"is_this_atom's": true, "share": 0.25, "neighbours": "2 Hf at 2.13 to 2.25 Å and 2 Zr at 2.13 to 2.26 Å", "Bader_charge_e": -1.34, "shift_from_the_mean_eV": 0.23}, {"share": 0.25, "neighbours": "2 Hf at 2.04 to 2.13 Å and 1 Zr at 2.17 Å", "Bader_charge_e": -1.32, "shift_from_the_mean_eV": -0.22}, {"share": 0.25, "neighbours": "2 Zr at 2.04 to 2.16 Å and 1 Hf at 2.13 Å", "Bader_charge_e": -1.32, "shift_from_the_mean_eV": -0.22}]}, {"line": "Zr 3d", "atom": "Zr17", "which": "of the Zr at and around the defect, the one with the largest initial-state shift, which is on or near a site of its own, 3.6 Å from the nearest part of the defect", "neighbours_in_r²SCAN": "7 O at 1.98 to 2.28 Å", "Bader_charge_in_r²SCAN_e": 2.65, "against": "the line of Zr in the perfect crystal", "shift_eV": {"r²SCAN": -0.45, "HSE06": -0.47, "PBEsol": -0.44}, "agreement_between_methods": "The three methods agree on the sign. They span 0.03 eV, or 7% of their mean size.", "parts_in_r²SCAN_eV": {"initial_state": -0.46, "screening": 0.01}, "alignment_and_images_included_in_r²SCAN_eV": -0.35, "reference_sites_in_r²SCAN": [{"neighbours": "7 O at 2.04 to 2.26 Å", "Bader_charge_e": 2.67}]}, {"line": "Hf 4f", "atom": "Hf16", "which": "of the Hf at and around the defect, the one with the largest initial-state shift, which is on or near a site of its own, 3.6 Å from the nearest part of the defect", "neighbours_in_r²SCAN": "7 O at 2.05 to 2.28 Å", "Bader_charge_in_r²SCAN_e": 2.65, "against": "the line of Hf in the perfect crystal", "shift_eV": {"r²SCAN": -0.42, "HSE06": -0.44, "PBEsol": -0.4}, "agreement_between_methods": "The three methods agree on the sign. They span 0.04 eV, or 10% of their mean size.", "parts_in_r²SCAN_eV": {"initial_state": -0.43, "screening": 0.01}, "alignment_and_images_included_in_r²SCAN_eV": -0.36, "reference_sites_in_r²SCAN": [{"neighbours": "7 O at 2.04 to 2.25 Å", "Bader_charge_e": 2.66}]}], "structure_in_r²SCAN": {"shape": "One Mg lies on a 7-fold site of Hf, with 7 O at 2.06 to 2.52 Å.", "largest_force_eV_per_Å": 0.02, "triplet_above_the_closed_shell_at_this_structure_and_k_point_eV": 4.57, "nearest_and_most_shifted_atoms": {"columns": "atom, x, y and z (Å from the defect's middle), Bader charge (e), and initial-state shift (eV; Hf 4f, O 1s and Zr 3d) from its own site in the perfect crystal, or for one of the defect's own atoms from its reference", "rows": ["Mg1 0.000 0.000 0.000 +1.71 –", "O2 -0.975 -1.610 -0.840 -1.35 -0.73", "O3 0.503 -0.941 1.820 -1.34 -0.66", "O4 -1.452 1.047 1.139 -1.36 -0.71", "O5 1.696 -0.996 -0.877 -1.34 -0.62", "O6 1.228 1.454 1.191 -1.35 -0.64", "O7 1.066 1.481 -1.379 -1.37 -0.78", "O8 -1.710 1.163 -1.437 -1.32 -0.66", "O9 -2.168 -1.654 1.739 -1.32 -0.27", "Zr10 2.236 0.061 2.421 +2.66 -0.41", "Zr11 -0.369 2.373 2.380 +2.66 -0.35", "Zr12 2.228 0.054 -2.599 +2.67 -0.36", "Hf13 2.560 2.383 -0.119 +2.65 -0.34", "Zr14 -0.346 2.387 -2.597 +2.67 -0.39", "O15 0.491 -0.936 -3.424 -1.32 -0.29", "Hf16 -2.659 2.400 -0.105 +2.65 -0.43", "Zr17 -0.363 -2.608 2.445 +2.65 -0.46"]}, "primitive_cell_Å": ["0.0000 5.0511 0.0000", "-0.0077 0.0000 5.0781", "5.2654 0.0000 -0.0080"], "supercell_matrix": [[-2, 1, -1], [1, -2, -1], [-1, -2, 1]], "nearest_image_Å": 12.5}, "run_times": ["r²SCAN relaxation in VASP, with core levels and a triplet's single point (144 atoms): 909 s on 16 vCPUs (AMD EPYC).", "r²SCAN relaxation of the perfect cell in VASP, with core levels (144 atoms): 748 s on 16 vCPUs (AMD EPYC).", "r²SCAN single point in VASP, and its Bader charges in critic2, 2 runs (144 atoms): 228 to 243 s each on 16 vCPUs (AMD EPYC).", "r²SCAN single points without a core hole and with each, in VASP, from a semilocal warm-up, 4 runs (144 atoms): 438 to 1,265 s each on 16 vCPUs (AMD EPYC, Intel Xeon).", "HSE06 single point without a core hole, in VASP, from a semilocal warm-up, 2 runs (144 atoms): 1,276 to 1,480 s each on 16 vCPUs (AMD EPYC).", "HSE06 single point with a core hole, in VASP, from a semilocal warm-up, 9 runs (144 atoms): 921 to 1,859 s each on 16 vCPUs (AMD EPYC, Intel Xeon).", "PBEsol single points without a core hole and with each, in VASP, from a semilocal warm-up, 4 runs (144 atoms): 208 to 577 s each on 16 vCPUs (AMD EPYC).", "PBEsol single point without a core hole, in VASP, from a semilocal warm-up (144 atoms): 122 s on 16 vCPUs (AMD EPYC)."]}